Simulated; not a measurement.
{"formula": "Cs4CdNi3F12", "space_group": "R-3m", "property": "dielectric response", "method": {"name": "r²SCAN+U (U = 2.4 eV on Ni) finite displacements for the vibrations and the Born charges, by forces and Berry phases, and HSE06 perturbation theory for the electronic permittivity, at 0 K, in its magnetic order and averaged over that order's domains", "program": "dft", "known_error": "In our tests of this method on magnetic insulators in which HSE06 gave a value, most of them with a U, the electronic permittivity was typically 5% from the measured one (12 crystals, whose mean errors reached 10%), and the static one typically 7% (15, many measured at room temperature, whose mean errors reached 21%)."}, "notes": ["Perturbation theory here doesn't take r²SCAN with spin, so the electronic permittivity is HSE06's, on the same structure.", "The indices and the reflectance, at normal incidence, hold well below the gap and above the vibrations, and the polarisability is by Clausius and Mossotti's relation. A single permittivity is a mean over directions, and the single index and the reflectance follow from the mean electronic permittivity. The principal indices are listed lowest first, and the birefringence is their spread.", "Tensors have x along a and y in the plane of a and b, and a Born tensor is that of the atom at its site's listed position, with a row for each direction of the field. An element's sites are numbered in the structure's order.", "The listed frequencies are harmonic, at Γ and transverse, with each degenerate set given once. Stability away from Γ wasn't calculated.", "The remaining notes are on the crystal's structure and ground state.", "In our tests on five chlorides and bromides, the gap in r²SCAN with a U was up to 1.5 eV too narrow. We have tested no fluoride, whose gap may be several eV too narrow.", "r²SCAN+U can choose the wrong magnetic order, or give one to a crystal that really has none."], "values": {"static_permittivity": 6.44, "electronic_permittivity": 2.4, "ionic_permittivity": 4.04, "refractive_index": 1.55, "principal_refractive_indices": [1.547, 1.547, 1.558], "birefringence": 0.011, "reflectance_below_the_gap": 0.047, "electronic_polarisability_Å3_per_formula_unit": 25.4, "static_permittivity_tensor": [[6.12, 0, 0], [0, 6.12, 0], [0, 0, 7.09]], "electronic_permittivity_tensor": [[2.39, 0, 0], [0, 2.39, 0], [0, 0, 2.43]], "born_charges_e": [{"site": "Cs1", "mean": 1.37, "tensor": [[1.42, 0, 0], [0, 1.42, 0], [0, 0, 1.27]]}, {"site": "Cs2", "mean": 1.38, "tensor": [[1.4, 0, 0], [0, 1.4, 0], [0, 0, 1.34]]}, {"site": "Cd", "mean": 2.48, "tensor": [[2.52, 0, 0], [0, 2.52, 0], [0, 0, 2.39]]}, {"site": "Ni1", "mean": 1.96, "tensor": [[1.72, 0, 0], [0, 1.72, 0], [0, 0, 2.46]]}, {"site": "Ni2", "mean": 2.12, "tensor": [[2.02, 0, 0], [0, 2.02, 0], [0, 0, 2.32]]}, {"site": "F1", "mean": -1.14, "tensor": [[-1.16, 0.15, 0.03], [0.15, -0.98, -0.02], [0.01, -0.01, -1.28]]}, {"site": "F2", "mean": -1.22, "tensor": [[-1.38, 0.23, -0.31], [0.23, -1.12, 0.18], [-0.32, 0.19, -1.17]]}], "infrared_active_frequencies_cm-1": [62, 67, 82, 98, 112, 145, 152, 176, 201, 209, 259, 271, 279, 343, 377, 392, 435, 459], "permittivity_that_each_adds": [0.09, 0.26, 0.41, 0.67, 0.1, 0.15, 0.54, 0.35, 0.33, 0.06, 0.17, 0.03, 0.03, 0.34, 0.03, 0.44, 0.03, 0.0], "other_optical_frequencies_cm-1": [62, 64, 74, 78, 109, 114, 143, 149, 158, 172, 180, 204, 229, 242, 256, 328, 353, 389, 435, 485], "highest_polar_longitudinal_frequency_cm-1": 464}, "structure": {"cell": {"a": 6.208, "c": 30}, "sites": [["Cs", "6c", 0, 0, 0.1298], ["Cs", "6c", 0, 0, 0.2859], ["Cd", "3a", 0, 0, 0], ["Ni", "3b", 0, 0, 0.5], ["Ni", "6c", 0, 0, 0.4102], ["F", "18h", 0.1414, 0.8586, 0.4562], ["F", "18h", 0.1591, 0.8409, 0.6251]], "relaxed_in": "r²SCAN+U (U = 2.4 eV on Ni)", "starting_structure": "a measured one from the Crystallography Open Database"}, "ground_state": {"method": "r²SCAN+U", "program": "dft", "energy_above_hull_meV_per_atom": 0, "magnetic_order": "antiferromagnetic"}, "notes_on_the_results": {"notes": ["Of the 4.04 that the ions add to the mean permittivity, 0.67 comes from the vibration at 98 cm⁻¹ (kinetic energy 52% Cs, 20% Cd, 16% F and 12% Ni), 0.54 from that at 152 cm⁻¹ (62% F and 33% Cd) and 0.44 from that at 392 cm⁻¹ (70% F and 30% Ni). The lowest vibration that adds 0.1 or more is at 67 cm⁻¹ (90% Cs), and adds 0.26. The polar vibrations' mean frequency, weighted by what each adds and taken over inverse squares, is 124 cm⁻¹. That leaves out those under 67 cm⁻¹, which together add only 0.09.", "The lowest optical vibration's kinetic energy is 81% Cs, and the highest one's 94% F.", "The structure's symmetry forbids piezoelectricity.", "For comparison, the crystal was relaxed again and calculated wholly in PBEsol, with a U of 6.2 eV on Ni. Its volume there is 1.0% smaller. Its gap on the k-mesh is then 4.54 eV. That gives a mean electronic permittivity of 2.62 and a static one of 7.57, with the lowest vibration at 57 cm⁻¹. That relaxation, and any run in PBEsol with phonons or Berry phases, count in this record's times, but not in its values."]}, "run_times": {"this_property": ["r²SCAN+U finite-difference Γ-point phonons with their ground state (40 atoms, 18 k-points, spin-polarised): 24 min on 16 vCPUs (AMD EPYC).", "r²SCAN+U single point with Berry-phase polarisation, 37 runs (40 atoms, 36 k-points, spin-polarised): 28 to 80 s each on 16 vCPUs, summing to 35 min.", "HSE06 single point (40 atoms, 9 k-points, spin-polarised): 57 s on 16 vCPUs (AMD EPYC).", "HSE06 DFPT permittivity and Born charges with their ground state (40 atoms, 9 k-points, further k-points of its own for the field's response, spin-polarised): 8.3 min on 32 vCPUs (Intel Xeon).", "PBEsol+U single point, 2 runs (40 atoms, spin-polarised): 15 s (18 k-points) and 24 s (54 k-points) on 16 vCPUs (AMD EPYC).", "PBEsol+U relaxation (40 atoms, 18 k-points, spin-polarised, 6 steps): 15 s on 16 vCPUs (AMD EPYC).", "PBEsol+U single point with band energies, 2 runs (40 atoms, 54 k-points, spin-polarised): 33 s (bands at 10 k-points) and 45 s (bands at 46 k-points) on 16 vCPUs (AMD EPYC).", "PBEsol+U DFPT Γ-point phonons, permittivity and Born charges with their ground state (40 atoms, 18 k-points, further k-points of its own for the field's response, spin-polarised): 6.8 min on 16 vCPUs (AMD EPYC).", "Together these used 23 vCPU-hours."]}}